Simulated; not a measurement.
{"formula": "Sr3AlSi3", "space_group": "C2/m", "property": "Bader charges", "method": {"name": "r²SCAN, with Bader's analysis of the density", "program": "our DFT code", "known_error": "In our tests on over 100 crystals, our DFT code's and VASP's mean charges of an element differed by 0.01 e in the median, and by about 0.3 e at most, in perchlorates, where our DFT code's match a calculation with all the electrons."}, "notes": ["Sites are numbered by element in the order of the structure's list, and are given only where an element's atoms differ by 0.05 e or more.", "A Bader charge is not an oxidation state: in a salt it's usually smaller, and in an alloy it also counts how the atoms share the space.", "Our own script averages the atoms' charges, and gives any maximum of the density on a bond between two like atoms of a non-metal or metalloid to those atoms.", "Electrons between the atoms, as in an electride, count as an atom's unless the density has a maximum there."], "values": {"mean_charges_e": {"Sr": 1.3, "Al": 1.27, "Si": -1.72}, "charges_of_unlike_sites_e": {"Si1": -2.14, "Si2": -1.28, "Si3": -1.75}, "mean_basin_volumes_Å3": {"Sr": 21.1, "Al": 13.2, "Si": 35.7}}, "structure": {"cell": {"a": 11.766, "b": 4.626, "c": 14.385, "beta": 110.37}, "sites": [["Sr", "4i", 0.0198, 0, 0.3842], ["Sr", "4i", 0.1056, 0, 0.9233], ["Sr", "4i", 0.2345, 0, 0.2249], ["Al", "4i", 0.2773, 0, 0.6046], ["Si", "4i", 0.3288, 0, 0.4483], ["Si", "4i", 0.4073, 0, 0.9247], ["Si", "4i", 0.4638, 0, 0.774]], "relaxed_in": "r²SCAN", "starting_structure": "a calculated one from the Alexandria database"}, "ground_state": {"method": "r²SCAN", "program": "our DFT code", "energy_above_hull_meV_per_atom": 47, "magnetic_order": "none"}, "run_times": {"this_property": ["Our DFT code, r²SCAN single point with Bader charges (14 atoms, 288 k-points): 16 s on 16 vCPUs (AMD EPYC)."]}}